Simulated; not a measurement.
{"formula": "YPd7Bi2", "space_group": "I4/mmm", "property": "electric field gradients and quadrupole couplings", "method": {"name": "r²SCAN", "program": "our DFT code", "known_error": "In our tests on 74 crystals, 83 quadrupole couplings of various elements lay typically 10% from the measured ones, and within 25% four times in five, though small ones can be far off."}, "notes": ["The gradients are for atoms at rest. Vzz is the tensor's principal value of largest size. A coupling is the size of eQVzz/h, for the isotope's tabulated quadrupole moment Q (Stone, IAEA, INDC(NDS)-0833, 2021, and for Bi arXiv:2503.19488). A site's number counts its element's sites in the structure's order. The gradients are calculated with harder PAW data than usual, which can change the gradients at elements other than Bi by about a tenth.", "Spin–orbit coupling is left out, which can move the gradients at and beside Bi. In our tests it moved some heavy elements' by next to nothing, and Bi's in Bi₂Se₃ by over half."], "caution": "Some of these results are doubtful; see the notes after them.", "values": {"sites": {"Y": {"Vzz_1e21_V_per_m2": -0.73, "asymmetry": 0.0}, "Pd1": {"Vzz_1e21_V_per_m2": -11.0, "asymmetry": 0.0, "isotope": "105Pd", "quadrupole_coupling_size_MHz": 175, "highest_NQR_line_MHz": 52.5}, "Pd2": {"Vzz_1e21_V_per_m2": 4.23, "asymmetry": 0.0, "isotope": "105Pd", "quadrupole_coupling_size_MHz": 67.4, "highest_NQR_line_MHz": 20.2}, "Pd3": {"Vzz_1e21_V_per_m2": 5.9, "asymmetry": 0.52, "isotope": "105Pd", "quadrupole_coupling_size_MHz": 94.1, "highest_NQR_line_MHz": 26.9}, "Bi": {"Vzz_1e21_V_per_m2": -19.5, "asymmetry": 0.0, "Vzz_axis": "along c", "isotope": "209Bi", "quadrupole_coupling_size_MHz": 199, "highest_NQR_line_MHz": 33.2}}}, "structure": {"cell": {"a": 4.049, "c": 23.618}, "sites": [["Y", "2a", 0, 0, 0], ["Pd", "2b", 0, 0, 0.5], ["Pd", "4d", 0, 0.5, 0.25], ["Pd", "8g", 0, 0.5, 0.0879], ["Bi", "4e", 0, 0, 0.332]], "relaxed_in": "r²SCAN", "starting_structure": "a calculated one from the Alexandria database"}, "ground_state": {"method": "r²SCAN", "program": "our DFT code", "energy_above_hull_meV_per_atom": 52, "magnetic_order": "none"}, "notes_on_the_results": {"notes": ["By Löwdin's projections, Bi's p orbital along the axis of Vzz holds 1.13 electrons, and the two across it 1.04 each on average. These counts move charge from anions to cations, so they compare only between sites with like neighbours, and to about 0.03 electron. In our tests an imbalance of under 0.2 electron followed the gradient poorly.", "The gradient at Pd1, Pd2 and Pd3 is what is left of large parts that cancel. In our repeats of gradients over 0.3 × 10²¹ V/m² that passed our other checks, our DFT code's and VASP's sizes differed by over a quarter at 3 of 36 sites of Pd and 12 of 55 of Pt.", "At Y, Pd1, Pd2 and Pd3, a coarser mesh of k-points may change the gradient by up to a quarter, or by 0.04 × 10²¹ V/m² where it is small."]}, "run_times": {"this_property": ["Our DFT code, r²SCAN single point with electric field gradients, 2 runs (10 atoms, 800 eV cutoff): 30 s (1,024 k-points) and 61 s (2,048 k-points) on 16 vCPUs (AMD EPYC).", "Our DFT code, r²SCAN single point (10 atoms, 576 k-points): 32 s on 4 vCPUs (AMD EPYC).", "Together these used 26 vCPU-minutes."]}}